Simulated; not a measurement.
{"property": "migration barrier of a dopant or an impurity", "host": "Ag", "host_structure": "fcc", "guest": "Ti", "defect": "Ti on a site of Ag, paired with a vacancy of Ag", "definition": "The highest point of the lowest path that was found on which the guest can travel without end in at least one direction, counted from the defect's lowest form (a form is a relaxed local minimum). As for diffusion in equilibrium, the path needn't pass through that form, though a guest that starts there has to get out of it first. Only paths on which the vacancy stays within 4.2 Å of the guest's site count, so the path has any way that the vacancy needs round the guest as well as their exchange. It leaves out the energy to form the vacancy.", "method": "Plane-wave PAW DFT in our DFT code, on the host's r²SCAN lattice, with the supercell fixed and all atoms free. Forms were relaxed from many starts and joined by climbing-image elastic bands, in r²SCAN at 420 eV, in 108 sites with 2×2×2 k-points. In all it took 7 relaxations and 7 bands in r²SCAN. r²SCAN's barrier is from single points on the deciding structures, at 520 eV with 4×4×4 k-points. The moments were free, from one start in which none was reversed. There is no zero-point, thermal, spin–orbit or added dispersion term.", "known_errors": "r²SCAN missed 10 measured activation energies of solutes in Cu and Al by 0.23 eV on average (at worst 0.56 too low). No other host was checked. The search can miss a lower form or path. A second one, with other random starts and twice the effort, moved 3 of 97 barriers by over 0.1 eV. VASP, on the same structures, came within 0.02 eV of 18 r²SCAN barriers of closed-shell defects in hosts with a gap, on average, and 0.11 at worst.", "migration_barrier_eV": {"r2SCAN": 0.66}, "r2SCAN_barrier_is_for_travel": "in all three dimensions", "highest_hop_in_which_the_guest_moves": {"top_over_the_lowest_form_eV": {"r2SCAN": 0.66}, "top_over_its_own_lower_end_in_r2SCAN_as_relaxed_eV": 0.63}, "diffusion_by_thermal_vacancies": {"about": "The activation energy is the formation energy, less the binding (positive if they attract), plus the migration barrier, all in r²SCAN.", "r2SCAN_vacancy_formation_eV": 0.86, "r2SCAN_binding_of_the_lowest_pair_eV": -0.02, "r2SCAN_activation_energy_eV": 1.54}, "directions": {"about": "These are r²SCAN's as relaxed, and those by extent count from form A. Directions and planes are in the conventional cell, and stand for their equivalents, which together may span more dimensions than one path does. All but the lowest had a lighter search, and so are upper bounds.", "r2SCAN_barriers_by_extent_of_travel_eV": {"in all three dimensions": 0.72}}, "path": {"about": "Structures and energies here are r²SCAN's as relaxed, before the final single points, and energies count from form A. A letter stands for all of a form's copies by symmetry, and a hop may be taken either way. Up to five of the lowest forms are listed, with those on the path. Other atoms than those named may lie well off their sites.", "forms": {"A": {"r2SCAN_energy_eV": 0.0, "is": "Ti on a site of Ag, with a site of Ag empty 4.1 Å from its own. Nearest to the guest are 12 Ag at 2.88 to 2.89 Å."}, "B": {"r2SCAN_energy_eV": 0.09, "is": "Ti on a site of Ag, with a site of Ag empty 2.9 Å from its own. Nearest to the guest are 11 Ag at 2.85 to 2.95 Å."}}, "hops": [{"hop": 1, "between": ["B", "A"], "largest_moves": "Ag by 2.8 Å", "r2SCAN_energies_along_it_eV": [0.09, 0.19, 0.42, 0.6, 0.57, 0.37, 0.11, 0.0]}, {"hop": 2, "between": ["B", "B"], "largest_moves": "Ti by 2.8 Å", "r2SCAN_energies_along_it_eV": [0.09, 0.21, 0.5, 0.72, 0.69, 0.5, 0.21, 0.09], "is_the_highest": true, "its_moments_or_occupations_change_on_the_way": true}], "a_sequence_of_hops_that_repeats": [1, 2, 1], "at_the_highest_saddle": "Nearest to the guest are 4 Ag at 2.69 Å and 4 Ag at 3.12 Å."}, "r2SCAN_as_relaxed_by_sites_in_the_supercell_eV": {"108": 0.72}, "structures": {"about": "The cells are the host's r²SCAN ones. The atoms are those within 4.5 Å of the guest, in Å from it, as r²SCAN relaxed them. The saddle needn't lie beside the lowest form.", "space_group": "Fm-3m (225)", "conventional_cell_ang": [[4.104, 0.0, 0.0], [0.0, 4.104, 0.0], [0.0, 0.0, 4.104]], "supercell_ang": [[0.0, -12.311, 0.0], [-12.311, 0.0, 0.0], [0.0, 0.0, -12.311]], "lowest_form": ["Ti 0.00 0.00 0.00", "Ag -0.01 -2.04 -2.04", "Ag -0.01 2.04 2.04", "Ag -0.01 2.04 -2.04", "Ag -0.01 -2.04 2.04", "Ag -2.07 0.00 2.01", "Ag -2.07 2.01 0.00", "Ag -2.07 -2.02 0.00", "Ag -2.07 0.00 -2.02", "Ag 2.05 0.00 -2.04", "Ag 2.05 2.04 0.00", "Ag 2.05 -2.04 0.00", "Ag 2.05 0.00 2.04", "Ag 0.00 0.00 -4.10", "Ag 0.00 4.10 0.00", "Ag 0.00 0.00 4.10", "Ag 0.00 -4.10 0.00", "Ag 4.12 0.00 0.00"], "highest_saddle": ["Ti 0.00 0.00 0.00", "Ag 1.06 1.06 2.23", "Ag -1.06 -1.06 2.23", "Ag 1.06 1.06 -2.23", "Ag -1.06 -1.06 -2.23", "Ag 0.97 2.96 0.00", "Ag 2.97 0.97 0.00", "Ag -2.97 -0.97 0.00", "Ag -0.97 -2.97 0.00", "Ag -1.01 3.02 2.03", "Ag 3.02 -1.01 2.03", "Ag -3.02 1.01 2.03", "Ag -3.02 1.01 -2.03", "Ag 3.02 -1.01 -2.03", "Ag -1.01 3.02 -2.03", "Ag 1.01 -3.02 2.03", "Ag 1.01 -3.02 -2.03", "Ag -3.03 3.03 0.00", "Ag 3.03 -3.03 0.00", "Ag -1.04 1.04 4.16", "Ag 1.04 -1.04 4.16", "Ag -1.04 1.04 -4.16", "Ag 1.04 -1.04 -4.16"]}, "warnings_in_any_run_including_those_set_aside": {"cutoff_below_recommended": "The cutoff of 420 eV is below the recommended 500 eV.", "neb_electronic_states": "The barrier may be based on energies from two different electronic states."}, "run_times": ["a stretch of the search, which is many r²SCAN relaxations and elastic bands, in our DFT code, 3 runs (107 atoms): 7,720 to 9,713 s each on 32 vCPUs (Intel Xeon).", "r²SCAN single point, at the higher cutoff and on the finer mesh, in our DFT code, 4 runs (107 atoms): 623 to 2,070 s each on 32 vCPUs (AMD EPYC).", "r²SCAN relaxation and single point of a cell without the pair, in our DFT code, 2 runs (107 to 108 atoms): 594 to 624 s each on 16 vCPUs (AMD EPYC).", "r²SCAN relaxation and single point of a cell without the pair, in our DFT code (108 atoms): 814 s on 32 vCPUs (AMD EPYC)."]}